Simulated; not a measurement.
{"formula": "V4Co5Sb5", "space_group": "I-4", "property": "band gap", "method": {"name": "HSE06, without phonons or spin–orbit coupling, but for the values that name the coupling", "program": "dft", "known_error": "In our tests on eight compounds of Cr, Fe, Co or Ni without moments, HSE06's gap was always wider than the measured one, by 0.5 to 2.3 eV, about as much as it lay above plain r²SCAN's."}, "notes": ["The change that spin–orbit coupling makes to the gap is from HSE06 made self-consistent with it.", "Coordinates of k are in the reciprocal axes of the conventional cell."], "structure": {"cell": {"a": 9.026, "c": 5.747}, "sites": [["V", "8g", 0.0972, 0.2005, 0.2585], ["Co", "2a", 0, 0, 0], ["Co", "8g", 0.1072, 0.7149, 0.473], ["Sb", "2c", 0, 0.5, 0.25], ["Sb", "8g", 0.0885, 0.2169, 0.7608]], "relaxed_in": "r²SCAN", "starting_structure": "a calculated one from the Open Quantum Materials Database"}, "values": {"band_gap_eV": 1.34, "gap_type": "indirect", "valence_top_at": "zone-boundary point k = (0.5, 0, 0.5)", "conduction_bottom_at": "zone-boundary point k = (0.5, 0.5, 0)", "least_direct_gap_eV": 1.72, "least_direct_gap_at": "zone-boundary point k = (0.5, 0, 0.5)", "band_gap_with_spin_orbit_eV": 1.33, "least_direct_gap_with_spin_orbit_eV": 1.7}, "ground_state": {"method": "r²SCAN", "program": "dft", "energy_above_hull_meV_per_atom": 0, "band_gap_eV": 0.87, "band_gap_with_spin_orbit_eV": 0.87, "magnetic_order": "none"}, "run_times": {"this_property": ["HSE06 single point with band energies, 2 runs (14 atoms): 41 s (3×3×3 k-mesh, bands at 2 k-points) and 2.8 min (81 k-points, bands at 5 k-points) on 16 vCPUs (AMD EPYC).", "HSE06+SOC single point with band energies (14 atoms, 3×3×3 k-mesh, bands at 2 k-points): 2.7 min on 32 vCPUs (AMD EPYC).", "Together these used 2.4 vCPU-hours."]}}